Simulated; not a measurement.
{"formula": "ZnCoP2O7", "space_group": "P-1", "property": "altermagnetism and spin splitting", "method": {"name": "r²SCAN+U (U = 2.3 eV on Co)", "program": "dft", "known_error": "Its classing of a given order agreed with a second analysis for all 137 antiferromagnets in our tests, so it is as sure as the calculated order and structure."}, "notes": ["The remaining notes are on the crystal's structure and ground state.", "In our tests on oxides, the gap in r²SCAN with a U missed measured ones by 0.5 eV on average, and was about as often too wide as too narrow.", "r²SCAN+U can choose the wrong magnetic order, or give one to a crystal that really has none."], "caution": "The crystal's structure or ground state is in some doubt; see the notes after the results.", "structure": {"cell": {"a": 6.155, "b": 6.373, "c": 6.713, "alpha": 67.73, "beta": 78.72, "gamma": 81.14}, "sites": [["Zn", "2i", 0.0589, 0.2218, 0.2842], ["Co", "2i", 0.3471, 0.4009, 0.7302], ["P", "2i", 0.1485, 0.709, 0.2688], ["P", "2i", 0.41, 0.8584, 0.8263], ["O", "2i", -0.0085, 0.5783, 0.2172], ["O", "2i", 0.0298, 0.8687, 0.3853], ["O", "2i", 0.2751, 0.7176, 0.762], ["O", "2i", 0.2596, 0.8805, 0.046], ["O", "2i", 0.3263, 0.5426, 0.386], ["O", "2i", 0.366, 0.2669, 0.1043], ["O", "2i", 0.4241, 0.1006, 0.678]], "relaxed_in": "r²SCAN+U (U = 2.3 eV on Co)", "starting_structure": "a calculated one from the Materials Project"}, "values": {"is_altermagnet": false, "largest_spin_moment_within_a_sphere_μB": 2.62}, "ground_state": {"method": "r²SCAN+U", "program": "dft", "energy_above_hull_meV_per_atom": 18, "magnetic_order": "antiferromagnetic"}, "notes_on_the_results": {"notes": ["In the calculated order, spins are parallel out to 5.01 Å, and opposed in all of the Co–Co pairs at 5.33 Å and in all at 5.36 Å. The real crystal's pattern can be another.", "It isn't an altermagnet, since a translation takes one spin's atoms to the other's, which makes the two spins' bands the same at every k-point. None of the orders that were searched is one.", "The remaining notes are on the crystal's structure and ground state.", "The crystal lies 18 meV per atom above another structure of this formula, one from the Materials Project in space group P2_1/c."]}}